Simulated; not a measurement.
{"formula": "Si3P4", "space_group": "P-43m", "property": "point defect", "of": {"defect": "As on Si's site"}, "method": {"name": "HSE06 supercell at one k-point, with the atoms held where r²SCAN left them after a search in PBEsol, and corrected for its size", "program": "VASP 6.6.1, with our DFT code for the band gap and the permittivities, and pydefect 0.10.1 for the correction"}, "notes": ["Charges from +1 to −1 were calculated, in a supercell of 56 atoms whose images lie 10.2 Å apart. There, at one mean-value k-point, away from Γ, VASP relaxed ten defect structures with PBEsol, and then, with r²SCAN, the best at each charge that the defect held. A relaxation stops, often at its first step in the second functional, once it is predicted to gain under 4 meV more in the first or 8 meV in the second, and that gain is counted. One that runs out of steps may have up to 50 meV left. The size correction (after Kumagai and Oba) uses a static permittivity of 13.1.", "Only the nearest neighbours are listed, so longer bonds may be left out."], "caution": "Some of these results are doubtful; see the notes after them.", "values": {"host_band_gap_eV": 1.02, "stable_charges": [1, 0], "further_charges_may_be_stable": true, "transition_levels": [{"charges": "+1/0", "above_valence_band_eV": null, "below_conduction_band_eV": null}]}, "structure": {"cell": {"a": 5.083}, "sites": [["Si", "3c", 0, 0.5, 0.5], ["P", "4e", 0.2274, 0.2274, 0.2274]], "relaxed_in": "r²SCAN", "starting_structure": "a calculated one from the Alexandria database"}, "ground_state": {"method": "r²SCAN", "program": "our DFT code", "energy_above_hull_meV_per_atom": 31, "magnetic_order": "none"}, "notes_on_the_results": {"notes": ["VASP then ran HSE06 on two of the defect's structures and on the perfect cell, with the atoms held. Those are the states that were stable in r²SCAN or might become so, and the hybrid hasn't tested any other charge. The valence-band top is the perfect cell's highest level, moved by r²SCAN's step from its k-point to the true top, and the gap of 1.0 eV is HSE06's by our DFT code.", "A carrier is widely spread in the hybrid. In so small a cell its exchange with itself and the size correction then make its level too deep, so that isn't settled.", "As the Fermi level rises through the gap, the defect's charge goes from +1 to 0. (+1/0) isn't settled, and came out 0.85 eV above the valence-band top and 0.17 eV below the conduction-band bottom. No negative state was found to be stable in the gap.", "Counting from the valence-band top, the study from r²SCAN's energies, in the same gap, has (+1/0) shallow, about 0.043 eV from the conduction-band bottom by a hydrogen-like model.", "At a charge of +1, it has 4 P at 2.35 to 2.43 Å, where Si had 4 P at 2.27 Å. At a charge of 0, with one unpaired electron and 59% of the atoms' spin on one As, four P and one Si, it has 4 P at 2.39 to 2.45 Å, where Si had 4 P at 2.27 Å.", "At a charge of 0 a carrier has a wide orbital, which in so small a cell gains up to 0.12 eV too much by exchange with itself, so it may be bound that much less.", "At a charge of −1 the extra electrons spread widely from each of the search's usual starting structures that settled in PBEsol, whose conduction band lies too low. So four distorted starting structures were relaxed again at a k-point where that band lies 0.56 eV higher. The lowest structure that kept those electrons localised wasn't the best at that charge back at the usual k-point. A DX centre isn't ruled out.", "The remaining notes are on the crystal's structure and ground state.", "At its size, the gap in r²SCAN is typically 20 to 40% too narrow, by our tests, and can be under half the real one."], "on_the_method": {"known_error": "Twenty donors' levels were 0.13 eV from measured ones on average, but the eight deeper than 0.1 eV were 0.3 off and the worst 1.2."}}, "run_times": {"this_property": ["Our DFT code, r²SCAN single point (7 atoms, 5×5×5 k-mesh): 3 s on 4 vCPUs (Intel Xeon 6975P-C).", "Our DFT code, HSE06 single point with band energies (7 atoms, 108 k-points, bands at 2 k-points): 15 s on 16 vCPUs (AMD EPYC).", "Our DFT code, r²SCAN single point with band energies (7 atoms, 128 k-points, bands at 4 k-points): 4 s on 4 vCPUs (AMD EPYC).", "Our DFT code, r²SCAN DFPT Γ-point phonons, permittivity and Born charges with their ground state (7 atoms, 500 k-points, 14×14×14 k-mesh for the density and further k-points of its own for the field's response): 45 s on 16 vCPUs (AMD EPYC).", "pydefect, finite-size charge corrections, 12 runs: 2 s each on 4 vCPUs (AMD EPYC), summing to 24 s.", "Its runs, timed or not, include those on the perfect crystal, and the semilocal search for the defect's structures."]}}